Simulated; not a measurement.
{"formula": "VI2·2H2O", "space_group": "P-1", "property": "band gap", "method": {"name": "HSE06, without phonons or spin–orbit coupling, but for the values that name the coupling", "program": "dft", "known_error": "In our tests on seven magnetic oxides of Ti or V, HSE06's gap was 0.9 to 2.2 eV wider than the measured one."}, "notes": ["Whether the gap is direct is judged in the zone of the magnetic cell, which is twice as large as the crystal's primitive cell and folds its bands.", "Excitations within a partly filled d shell can absorb light far below this gap.", "That is with the moments along c, and is only an estimate, since a magnet's band edges may be other states in the two methods.", "The remaining notes are on the crystal's structure and ground state.", "r²SCAN+U+rVV10 can choose the wrong magnetic order, or give one to a crystal that really has none."], "caution": "The crystal's structure or ground state is in some doubt; see the notes after the results.", "structure": {"cell": {"a": 4.129, "b": 5.853, "c": 6.612, "alpha": 99.36, "beta": 104.59, "gamma": 93.05}, "sites": [["V", "1a", 0, 0, 0], ["O", "2i", 0.0608, 0.7183, 0.1685], ["H", "2i", 0.1221, 0.4015, 0.8502], ["H", "2i", 0.1687, 0.7521, 0.3206], ["I", "2i", 0.3781, 0.7732, 0.7278]], "relaxed_in": "r²SCAN+U+rVV10 (U = 1 eV on V)", "starting_structure": "a calculated one from the Alexandria database"}, "values": {"band_gap_eV": 3.69, "gap_type": "indirect", "least_direct_gap_eV": 3.84, "band_gap_with_spin_orbit_eV": 3.68, "sizes_of_the_largest_moments_within_atomic_spheres_μB": {"V": 2.26}}, "ground_state": {"method": "r²SCAN+U+rVV10", "program": "dft", "energy_above_hull_meV_per_atom": 0, "band_gap_eV": 2.68, "band_gap_with_spin_orbit_eV": 2.67, "magnetic_order": "antiferromagnetic", "kind_of_order_is_decided_in_this_method": false}, "notes_on_the_results": {"notes": ["The gap with spin–orbit coupling is HSE06's, less the 0.01 eV that the coupling takes from the gap in r²SCAN+U+rVV10 on this structure.", "The remaining notes are on the crystal's structure and ground state.", "The crystal's relaxation began in space group C2/m with 9 atoms in the primitive cell, and didn't keep that symmetry.", "The magnetic order is undecided, since the lowest states are too close to rank with confidence.", "The pattern of the opposed spins is in doubt, since the order that was lowest in rougher runs seems to lack a change of structure by which the ground state gained. The gap depends on the order: in r²SCAN+U+rVV10 and on the same k-points, another state, with a net moment of 3.0 μB per formula unit, has a gap that is 0.11 eV narrower."]}, "run_times": {"this_property": ["HSE06 single point with band energies (18 atoms, 30 k-points, bands at 11 k-points, spin-polarised): 32 s on 16 vCPUs (AMD EPYC)."]}}